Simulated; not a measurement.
{"series": "Loss of X from Sn(NMe2)X3 as a radical, in the gas", "what_changes": "the ligand X", "about": "These values are gathered from the members' own records, and the series may have further members that aren't given here. A pair of members is compared in the methods that have both. The methods disagree on it if two put it in opposite orders, each by more than any stated margin, and it's otherwise too close to tell if one is within that margin. Signs are counted likewise. A percentage is null where the mean size is within the margin. Agreement between methods doesn't show that they're right.", "quantities": [{"quantity": "the reaction's enthalpy at 298 K, in kJ/mol", "methods_and_checks": ["Single points, in Gaussian bases, on PBE0-D3(BJ) structures, with shared vibrational and spin–orbit terms. CCSD(T) is in a triple-zeta basis, with MP2's correction to quadruple zeta. A member may never have been made. The check that follows covers only the members that are marked as within it. On 36 measured main-group bond enthalpies (nearly all to H, halogens or alkyls, and none of them to Ga or In), ωB97M-V is off by a mean of 10 kJ/mol (3.1%), and passes the marks that were set beforehand."], "members": [{"member": "SnH3(NMe2) (X = H)", "note": "It's within the check.", "ωB97M-V": 297.3, "PBE0-D3(BJ)": 280.3, "r²SCAN-D4": 275.0, "ωB97M(2)": 299.8, "CCSD(T)": 300.6}, {"member": "SnMe3(NMe2) (X = Me)", "note": "It's within the check.", "ωB97M-V": 278.5, "PBE0-D3(BJ)": 264.9, "r²SCAN-D4": 240.7, "ωB97M(2)": 282.4, "CCSD(T)": 278.2}, {"member": "SnCl3(NMe2) (X = Cl)", "note": "It's within the check.", "ωB97M-V": 329.1, "PBE0-D3(BJ)": 316.9, "r²SCAN-D4": 307.8, "ωB97M(2)": 334.2, "CCSD(T)": 324.5}, {"member": "Sn(NH2)3(NMe2) (X = NH2, amido)", "ωB97M-V": 302.1, "PBE0-D3(BJ)": 281.8, "r²SCAN-D4": 260.5, "ωB97M(2)": 308.0, "CCSD(T)": 303.4}, {"member": "Sn(NMe2)(OH)3 (X = OH, hydroxo)", "note": "The DFT code warned of Sn(NMe2)(OH)2 in CCSD(T) (large singles, reference not lowest), so that method's value is less sure.", "ωB97M-V": 358.9, "PBE0-D3(BJ)": 334.7, "r²SCAN-D4": 321.7, "ωB97M(2)": 366.2, "CCSD(T)": 365.0}, {"member": "Sn(NMe2)(OiPr)3 (X = OiPr, isopropoxo)", "ωB97M-V": 318.6, "PBE0-D3(BJ)": 288.4, "r²SCAN-D4": 269.8, "ωB97M(2)": 325.4}], "agreement": {"margin": 4.0, "all methods": {"on_each_member's_sign": {"agree": 6, "disagree": 0}, "on_each_pair's_order": {"agree": 13, "disagree": 2}}, "PBE0-D3(BJ) against ωB97M-V": {"on_each_member's_sign": {"agree": 6, "disagree": 0}, "on_each_pair's_order": {"agree": 14, "disagree": 0, "too_close_to_tell": 1}, "mean_difference": -19.6, "mean_absolute_difference_as_percent_of_the_mean_size": 6.2, "mean_absolute_difference_in_changes_between_members_as_percent_of_their_mean_size": 24.3}, "r²SCAN-D4 against ωB97M-V": {"on_each_member's_sign": {"agree": 6, "disagree": 0}, "on_each_pair's_order": {"agree": 13, "disagree": 2}, "mean_difference": -34.8, "mean_absolute_difference_as_percent_of_the_mean_size": 11.1, "mean_absolute_difference_in_changes_between_members_as_percent_of_their_mean_size": 38.1}, "ωB97M(2) against ωB97M-V": {"on_each_member's_sign": {"agree": 6, "disagree": 0}, "on_each_pair's_order": {"agree": 15, "disagree": 0}, "mean_difference": 5.25, "mean_absolute_difference_as_percent_of_the_mean_size": 1.7, "mean_absolute_difference_in_changes_between_members_as_percent_of_their_mean_size": 6.5}, "CCSD(T) against ωB97M-V": {"on_each_member's_sign": {"agree": 5, "disagree": 0}, "on_each_pair's_order": {"agree": 9, "disagree": 0, "too_close_to_tell": 1}, "mean_difference": 1.16, "mean_absolute_difference_as_percent_of_the_mean_size": 1.0, "mean_absolute_difference_in_changes_between_members_as_percent_of_their_mean_size": 13.0}}}, {"quantity": "the length of the bond that breaks, in Å", "methods_and_checks": ["Relaxed in PBE0-D3(BJ), in the DFT code. On 33 measured gas-phase bond lengths, PBE0-D3(BJ) is off by a mean of 0.009 Å (0.5%), and passes the marks that were set beforehand."], "members": [{"member": "SnH3(NMe2) (X = H)", "PBE0-D3(BJ)": 1.721}, {"member": "SnMe3(NMe2) (X = Me)", "PBE0-D3(BJ)": 2.152}, {"member": "SnCl3(NMe2) (X = Cl)", "PBE0-D3(BJ)": 2.319}, {"member": "Sn(NH2)3(NMe2) (X = NH2, amido)", "PBE0-D3(BJ)": 2.026}, {"member": "Sn(NMe2)(OH)3 (X = OH, hydroxo)", "PBE0-D3(BJ)": 1.958}, {"member": "Sn(NMe2)(OiPr)3 (X = OiPr, isopropoxo)", "PBE0-D3(BJ)": 1.962}]}]}